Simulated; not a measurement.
{"material": "amorphous SiO₂/largely crystalline HfO₂ with an oxide layer of Li, at 10.9×10¹⁴ cations/cm²", "family": "thinner and thicker dipole layers between amorphous silica and largely crystalline hafnia", "design": {"dopant": "Li", "codopant": null, "share": 50, "cations": 12}, "added_cations_1e14_per_cm2": {"Li": 10.88}, "method": "Learned potentials made this structure. NEP89 quenched the two films, and PET-MAD relaxed them, and then, with every mass set to 25 u, melted the middle of the stack at 5000 K, held it at 3200 K for 4.5 ps, cooled it to 1400 K in 9 ps and then to 100 K, and relaxed it. r²SCAN at 500 eV (PAW, Γ point, dipole correction) then relaxed it for up to 12 steps, towards 0.12 eV/Å. Atoms tagged 0 stayed where the potentials put them, and those tagged 2 moved as one body. The undoped stacks' and crystalline oxides' values were calculated beforehand in the DFT code, with the same PAW files. A threshold shift is the vacuum step of a blank, which is the same stack with a layer of HfO₂, less this stack's. The blank's layer has as many cations as this one. What HSE06 adds to the blank is taken from a blank with eight. No cell was tested for whether bonds still join the silica to the hafnia.", "check_against_measurements": "At this dose the method failed its check. With La, Al and Y, mean shifts from the blank were 0.37 V off, where predicting no shift gives 0.29, though the three came out in the measured order. From the stack with no layer, which wasn't the check's zero, they were 0.20 V off. The measured values were interpolated or scaled from other doses, and the other elements and quantities are unchecked at this one. No measured shift was compared for Li.", "limits": "There is no silicon channel, gate metal or fixed charge, and the layer was put at the interface by hand. The potentials have no explicit long-range electrostatics. PET-MAD's energies favour large dipoles more than r²SCAN's do, so it probably exaggerates differences between layers. The slab's free faces can set its gap. The melt's height is fixed by an assumed volume for each oxide, which the added thickness mostly repeats.", "note": "This is one small glass. Its step scatters from glass to glass by 0.6 to 1.2 V, depending on the layer, so only the mean of many is a prediction. A state's shares are as the DFT code divides it among the atoms, and another division would give other shares.", "zero_of_the_shifts": "The blank only adds HfO₂ to HfO₂, which should shift nothing, yet its vacuum step lies 0.41 ± 0.05 V from that of the stack with no layer, for an unknown cause. So the zero of these shifts is unsure by about that much, and those from the blank were mostly more negative than the measured ones.", "threshold_shift_of_all_cells_V": {"mean": -1.073, "standard_error": 0.085, "cells": 125, "mean_from_the_stack_with_no_layer": -0.671}, "r2SCAN": {"vacuum_step_hafnia_less_silica_eV": 0.374, "slab_gap_eV": 3.92, "highest_filled_state_shares": {"O": 0.96, "Si": 0.0, "Hf": 0.04, "Li": 0.0}, "lowest_empty_state_shares": {"O": 0.66, "Si": 0.16, "Hf": 0.07, "Li": 0.11}, "threshold_shift_V": -2.697, "largest_force_left_eV_per_angstrom": 0.057, "dopants": {"Li": {"effective_coordination_number": 2.98, "oxygen_bond_angstrom": 1.92, "share_of_its_oxygens_on_Si": 0.5, "share_of_its_oxygens_on_Hf": 0.72}}, "Si_O_Si_bridges": 42, "oxygens_on_one_Si": 13, "O_O_bonds": 0}, "structure_from_the_learned_potentials": {"cell_angstrom": [10.5, 10.5, 28.0], "elements": "O O O O O Si Si O Si Si Si Si O O O O O O Si O O O Si O Si Si O Si Si O O O O O O Si O O O O Si O O O O Si Si Si O O O Si Si Si O O O O O O O Si O O O Si O O Si Si O O Hf Hf O Hf Hf O Hf O O O O O Hf O O O O Hf O O Hf Hf Hf Hf Hf O Hf O O Hf Hf O O O O O O O O Hf O O Hf O Hf O O O O O Hf O O Hf O O O O O Hf O O O O Hf O Hf O O O Hf O Li O Li Li O O Li Li Li Li Li Li Li Li O O Li O", "tags": "111000101010110100111100010011000101110011101011010100111101110001110000212121122211121111122121111122212111222222222221211111122122211121121222111111111111111111", "positions_angstrom": [[7.708, 0.63, 10.04], [1.082, 8.554, 9.656], [7.938, 9.322, 14.811], [3.056, 2.138, 5.335], [9.836, 2.84, 7.628], [6.588, 8.017, 8.585], [0.37, 8.96, 11.058], [6.633, 6.939, 7.381], [2.638, 8.057, 9.565], [5.746, 5.693, 6.893], [6.206, 3.532, 11.271], [9.728, 3.36, 6.074], [9.404, 9.378, 10.517], [3.742, 6.708, 17.928], [7.892, 8.933, 8.43], [2.124, 3.96, 9.953], [4.562, 0.267, 6.503], [6.863, 2.815, 7.568], [6.192, 6.643, 11.442], [0.108, 6.963, 14.46], [5.352, 3.071, 12.568], [6.373, 7.337, 10.005], [1.737, 2.535, 6.169], [1.404, 1.349, 7.245], [3.181, 6.99, 6.748], [1.266, 5.344, 10.007], [0.522, 5.616, 8.577], [4.098, 9.515, 7.369], [2.376, 7.198, 17.143], [2.458, 7.772, 13.247], [2.936, 9.624, 8.521], [5.341, 8.984, 8.258], [10.031, 4.957, 6.199], [2.954, 1.512, 10.548], [1.696, 6.51, 6.347], [1.061, 6.988, 13.165], [4.666, 8.776, 13.461], [3.523, 8.652, 10.901], [3.284, 7.019, 8.383], [5.412, 4.876, 8.254], [1.767, 2.507, 10.606], [0.435, 1.934, 9.736], [6.576, 5.085, 11.247], [1.871, 3.975, 6.937], [1.166, 2.796, 12.134], [6.883, 3.196, 5.973], [0.495, 4.236, 12.524], [5.426, 1.574, 13.263], [3.531, 8.483, 6.246], [3.788, 0.713, 16.571], [0.426, 2.668, 5.213], [3.813, 7.934, 12.35], [5.512, 3.273, 8.368], [0.095, 1.511, 8.201], [7.698, 2.852, 11.302], [0.066, 7.605, 12.018], [2.166, 6.556, 10.502], [10.484, 4.83, 11.042], [6.562, 4.777, 5.844], [6.138, 1.762, 14.728], [6.464, 0.726, 12.329], [8.65, 10.055, 9.276], [9.449, 0.382, 8.103], [4.343, 6.039, 6.168], [8.344, 2.953, 5.366], [7.842, 1.185, 11.57], [5.498, 2.95, 9.931], [4.663, 6.596, 12.013], [0.892, 5.282, 7.039], [4.426, 1.811, 6.126], [4.299, 2.592, 7.549], [5.72, 2.302, 5.278], [7.354, 1.801, 22.357], [0.342, 9.436, 18.472], [2.102, 0.658, 22.776], [0.548, 3.066, 18.632], [3.854, 1.808, 22.356], [5.631, 9.444, 15.885], [0.287, 5.109, 15.578], [2.099, 5.911, 22.784], [0.351, 3.061, 20.778], [9.102, 8.351, 22.726], [7.02, 3.944, 16.794], [0.667, 3.232, 16.474], [5.177, 8.085, 17.454], [5.606, 0.658, 22.78], [1.656, 0.54, 14.882], [5.751, 4.48, 19.154], [1.526, 5.394, 13.032], [3.441, 10.084, 15.037], [10.307, 9.647, 16.543], [0.349, 5.587, 20.97], [3.849, 7.061, 22.354], [7.447, 5.861, 16.549], [9.102, 9.719, 21.247], [3.835, 0.616, 18.573], [7.149, 2.993, 18.578], [0.169, 1.133, 18.127], [7.298, 0.48, 15.769], [9.1, 3.705, 18.966], [9.099, 5.909, 22.787], [0.351, 1.804, 22.357], [5.603, 9.722, 21.251], [5.349, 9.634, 18.833], [5.601, 5.914, 22.783], [4.004, 3.855, 16.629], [5.548, 6.749, 15.774], [2.213, 9.957, 19.12], [7.354, 0.336, 20.959], [5.601, 3.1, 22.731], [9.102, 3.096, 22.739], [2.101, 9.725, 21.248], [2.098, 8.352, 22.72], [0.351, 8.313, 20.767], [7.352, 7.058, 22.356], [0.351, 0.34, 20.961], [9.101, 4.468, 21.264], [7.361, 3.059, 20.778], [5.598, 8.354, 22.726], [7.08, 7.448, 12.498], [3.852, 8.313, 20.768], [7.463, 1.159, 17.616], [0.164, 1.051, 16.099], [1.981, 4.478, 19.126], [6.968, 7.295, 17.872], [6.464, 8.041, 14.412], [9.441, 5.672, 16.779], [7.356, 8.308, 20.77], [3.85, 5.586, 20.971], [2.556, 2.193, 18.399], [3.855, 0.339, 20.964], [5.602, 4.474, 21.262], [2.103, 3.099, 22.731], [9.006, 9.43, 19.17], [5.21, 2.09, 18.668], [3.086, 8.465, 16.303], [0.35, 7.06, 22.353], [9.995, 4.088, 13.775], [3.885, 3.836, 18.571], [9.1, 0.653, 22.777], [7.893, 6.618, 14.798], [7.353, 5.585, 20.97], [2.099, 4.472, 21.26], [3.853, 3.061, 20.774], [9.541, 8.324, 15.431], [9.141, 1.126, 12.434], [8.849, 7.019, 13.169], [8.896, 2.507, 13.735], [8.973, 1.451, 15.232], [4.019, 0.852, 13.469], [0.416, 0.834, 12.842], [8.11, 7.716, 19.228], [2.954, 0.102, 11.702], [3.973, 5.553, 15.965], [7.344, 10.309, 18.903], [2.812, 2.45, 16.374], [5.541, 3.136, 15.952], [3.091, 0.917, 8.891], [2.02, 5.954, 16.13], [1.173, 10.02, 11.901], [9.26, 3.425, 10.177], [1.084, 7.644, 17.949]]}, "structure_after_r2SCAN": {"cell_angstrom": [10.5, 10.5, 28.0], "elements": "O O O O O Si Si O Si Si Si Si O O O O O O Si O O O Si O Si Si O Si Si O O O O O O Si O O O O Si O O O O Si Si Si O O O Si Si Si O O O O O O O Si O O O Si O O Si Si O O Hf Hf O Hf Hf O Hf O O O O O Hf O O O O Hf O O Hf Hf Hf Hf Hf O Hf O O Hf Hf O O O O O O O O Hf O O Hf O Hf O O O O O Hf O O Hf O O O O O Hf O O O O Hf O Hf O O O Hf O Li O Li Li O O Li Li Li Li Li Li Li Li O O Li O", "tags": "111000101010110100111100010011000101110011101011010100111101110001110000212121122211121111122121111122212111222222222221211111122122211121121222111111111111111111", "positions_angstrom": [[7.701, 0.632, 10.023], [1.074, 8.544, 9.615], [7.916, 9.289, 14.785], [3.056, 2.138, 5.335], [9.836, 2.84, 7.628], [6.588, 8.017, 8.585], [0.373, 8.953, 11.026], [6.633, 6.939, 7.381], [2.63, 8.045, 9.561], [5.746, 5.693, 6.893], [6.202, 3.516, 11.262], [9.728, 3.36, 6.074], [9.407, 9.379, 10.499], [3.676, 6.716, 17.862], [7.892, 8.933, 8.43], [2.139, 3.963, 9.93], [4.562, 0.267, 6.503], [6.863, 2.815, 7.568], [6.174, 6.624, 11.424], [0.06, 6.926, 14.389], [5.344, 3.047, 12.547], [6.368, 7.32, 9.99], [1.737, 2.535, 6.169], [1.404, 1.349, 7.245], [3.181, 6.99, 6.748], [1.266, 5.334, 10.002], [0.522, 5.616, 8.577], [4.098, 9.515, 7.369], [2.318, 7.208, 17.07], [2.443, 7.766, 13.214], [2.936, 9.624, 8.521], [5.341, 8.984, 8.258], [10.031, 4.957, 6.199], [2.979, 1.516, 10.491], [1.696, 6.51, 6.347], [1.05, 6.971, 13.128], [4.669, 8.757, 13.416], [3.525, 8.638, 10.876], [3.284, 7.019, 8.383], [5.412, 4.876, 8.254], [1.79, 2.508, 10.585], [0.448, 1.944, 9.725], [6.56, 5.069, 11.218], [1.871, 3.975, 6.937], [1.212, 2.796, 12.114], [6.883, 3.196, 5.973], [0.522, 4.224, 12.507], [5.406, 1.544, 13.23], [3.531, 8.483, 6.246], [3.755, 0.699, 16.522], [0.426, 2.668, 5.213], [3.803, 7.919, 12.328], [5.512, 3.273, 8.368], [0.095, 1.511, 8.201], [7.697, 2.85, 11.289], [0.078, 7.598, 11.967], [2.162, 6.555, 10.479], [10.493, 4.806, 11.024], [6.562, 4.777, 5.844], [6.076, 1.718, 14.708], [6.484, 0.722, 12.313], [8.647, 10.059, 9.272], [9.449, 0.382, 8.103], [4.343, 6.039, 6.168], [8.344, 2.953, 5.366], [7.856, 1.187, 11.553], [5.501, 2.929, 9.921], [4.642, 6.576, 11.978], [0.892, 5.282, 7.039], [4.426, 1.811, 6.126], [4.299, 2.592, 7.549], [5.72, 2.302, 5.278], [7.29, 1.788, 22.281], [0.278, 9.454, 18.412], [2.038, 0.644, 22.7], [0.485, 3.062, 18.578], [3.79, 1.794, 22.281], [5.596, 9.433, 15.837], [0.231, 5.098, 15.568], [2.034, 5.898, 22.708], [0.287, 3.048, 20.702], [9.038, 8.338, 22.65], [6.979, 3.908, 16.714], [0.6, 3.227, 16.417], [5.132, 8.078, 17.411], [5.542, 0.644, 22.704], [1.621, 0.55, 14.821], [5.699, 4.481, 19.064], [1.55, 5.393, 12.966], [3.411, 10.084, 14.999], [10.262, 9.656, 16.469], [0.285, 5.573, 20.894], [3.785, 7.048, 22.278], [7.381, 5.833, 16.509], [9.038, 9.705, 21.172], [3.778, 0.622, 18.54], [7.092, 2.98, 18.517], [0.115, 1.127, 18.063], [7.26, 0.448, 15.738], [9.037, 3.701, 18.896], [9.035, 5.896, 22.711], [0.287, 1.791, 22.281], [5.539, 9.709, 21.176], [5.294, 9.626, 18.769], [5.537, 5.9, 22.708], [3.95, 3.841, 16.572], [5.503, 6.733, 15.725], [2.156, 9.954, 19.044], [7.29, 0.323, 20.883], [5.537, 3.086, 22.656], [9.038, 3.082, 22.664], [2.037, 9.712, 21.172], [2.034, 8.339, 22.644], [0.286, 8.299, 20.691], [7.288, 7.045, 22.28], [0.286, 0.326, 20.886], [9.037, 4.455, 21.189], [7.297, 3.046, 20.702], [5.534, 8.34, 22.65], [7.071, 7.417, 12.472], [3.788, 8.3, 20.692], [7.419, 1.139, 17.569], [0.114, 1.053, 16.043], [1.915, 4.471, 19.046], [6.91, 7.281, 17.817], [6.446, 8.015, 14.389], [9.385, 5.672, 16.752], [7.292, 8.295, 20.694], [3.786, 5.572, 20.895], [2.5, 2.183, 18.327], [3.791, 0.326, 20.888], [5.537, 4.46, 21.186], [2.039, 3.085, 22.656], [8.938, 9.428, 19.087], [5.164, 2.081, 18.622], [3.027, 8.461, 16.215], [0.286, 7.047, 22.278], [10.008, 4.073, 13.739], [3.827, 3.83, 18.511], [9.036, 0.639, 22.702], [7.858, 6.572, 14.757], [7.289, 5.572, 20.894], [2.034, 4.458, 21.185], [3.789, 3.048, 20.699], [9.517, 8.303, 15.397], [9.184, 1.138, 12.374], [8.828, 6.96, 13.159], [8.902, 2.503, 13.698], [8.921, 1.433, 15.17], [3.996, 0.815, 13.378], [0.454, 0.784, 12.879], [8.06, 7.715, 19.162], [2.982, 0.101, 11.651], [3.924, 5.548, 15.918], [7.272, 10.297, 18.86], [2.764, 2.428, 16.341], [5.483, 3.101, 15.917], [3.06, 0.92, 8.841], [1.964, 5.954, 16.065], [1.191, 10.02, 11.844], [9.264, 3.433, 10.21], [1.021, 7.659, 17.862]]}, "run_times": ["melt and quench of 2 cells with the learned potential PET-MAD, 64 runs (162 atoms): 2,382 to 5,534 s each on 4 vCPUs (AMD EPYC, Intel Xeon).", "r²SCAN relaxation, 125 runs (162 atoms): 84 to 815 s each on 16 vCPUs (AMD EPYC, Intel Xeon).", "HSE06 single point, 4 runs (162 atoms): 413 to 590 s each on 16 vCPUs (AMD EPYC)."]}